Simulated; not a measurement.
{"formula": "InVO4", "space_group": "Cmcm", "property": "Seebeck coefficient against doping and temperature", "of": {"carriers": "holes"}, "method": {"name": "Boltzmann equation at a constant relaxation time, on r²SCAN's bands with spin–orbit coupling", "program": "The DFT code and BoltzTraP2 26.3.1", "known_error": "In our only tests with gaps over 1 eV in r²SCAN, on three oxides and TiCoSb, whose gaps reach 2.2 eV, it fell short of all 14 measured coefficients, typically by a third."}, "notes": ["BoltzTraP2 interpolated the bands from 122 k-points that symmetry leaves distinct, and misses further points near the edges by about 1 meV.", "Each mass is that of one parabolic band with as many holes and the same conductivity or Seebeck coefficient.", "The values without an axis are for grains of all orientations side by side.", "While one sign of carrier conducts, the coefficient depends on how the relaxation time changes with energy, and not on its length. The second set of values has scattering in proportion to the density of states, which in doped crystals missed measurements by more, nearly always falling short, and sometimes had the wrong sign.", "Doping only moves the Fermi level in the static crystal's bands, which is crude at 10²¹ per cm³. Phonon drag and polarons are left out, and whether the crystal can be so doped or so heated isn't calculated.", "The remaining notes are on the crystal's structure and ground state.", "In our tests on thirteen oxides of pentavalent V, the gap in r²SCAN was from 13% narrower than the measured one to 30% wider, and more often wider."], "caution": "Some of these results are doubtful; see the notes after them.", "structure": {"cell": {"a": 5.745, "b": 8.523, "c": 6.645}, "sites": [["In", "4a", 0, 0, 0], ["V", "4c", 0, 0.3599, 0.25], ["O", "8f", 0, 0.248, 0.0458], ["O", "8g", 0.2431, 0.9752, 0.25]], "relaxed_in": "r²SCAN", "starting_structure": "a measured one from the Crystallography Open Database"}, "values": {"net_doping_per_cm3": [1e+18, 1e+19, 1e+20, 1e+21], "seebeck_coefficient_microvolt_per_K": {"300 K": [611, 415, 238, 126], "600 K": [776, 578, 383, 210], "900 K": [844, 645, 448, 257]}, "seebeck_coefficient_with_scattering_by_density_of_states_microvolt_per_K": {"300 K": [496, 300, 120, 19], "600 K": [636, 438, 245, 86], "900 K": [724, 526, 330, 151]}, "seebeck_coefficient_by_axis_microvolt_per_K": {"a": {"300 K": [607, 411, 235, 132], "600 K": [787, 590, 396, 226], "900 K": [856, 658, 460, 270]}, "b": {"300 K": [619, 423, 246, 120], "600 K": [763, 565, 370, 191], "900 K": [827, 629, 432, 241]}, "c": {"300 K": [609, 413, 237, 125], "600 K": [770, 572, 378, 204], "900 K": [837, 639, 441, 251]}}, "conductivity_over_relaxation_time_1e18_per_ohm_m_s": {"300 K": [0.015, 0.15, 1.4, 11], "600 K": [0.01, 0.1, 0.98, 8.7], "900 K": [0.0075, 0.075, 0.75, 7.0]}, "conductivity_over_relaxation_time_by_axis_1e18_per_ohm_m_s": {"a": {"300 K": [0.02, 0.2, 1.8, 14], "600 K": [0.014, 0.14, 1.3, 12], "900 K": [0.011, 0.11, 1.1, 10]}, "b": {"300 K": [0.013, 0.13, 1.2, 10], "600 K": [0.0086, 0.086, 0.84, 7.3], "900 K": [0.006, 0.06, 0.59, 5.4]}, "c": {"300 K": [0.012, 0.12, 1.1, 8.7], "600 K": [0.0079, 0.079, 0.78, 6.8], "900 K": [0.0058, 0.058, 0.57, 5.3]}}, "fermi_level_below_the_valence_band_top_eV": {"300 K": [-0.11, -0.05, 0.02, 0.11], "600 K": [-0.31, -0.19, -0.07, 0.06], "900 K": [-0.55, -0.37, -0.19, 0.0]}, "conductivity_mass_in_electron_masses": {"300 K": [1.9, 1.9, 2.0, 2.6], "600 K": [2.8, 2.8, 2.9, 3.2], "900 K": [3.7, 3.8, 3.8, 4.0]}, "seebeck_mass_in_electron_masses": {"300 K": [2.5, 2.5, 2.9, 4.8], "600 K": [4.5, 4.5, 4.6, 5.2], "900 K": [5.0, 5.0, 5.0, 5.2]}, "highest_power_factor_over_relaxation_time_1e10_W_per_m_K2_s": {"300 K": 17, "600 K": 38, "900 K": 46}, "doping_at_that_power_factor_per_cm3": {"300 K": 1e+21, "600 K": 1e+21, "900 K": 1e+21}, "seebeck_coefficient_at_that_power_factor_microvolt_per_K": {"300 K": 126, "600 K": 210, "900 K": 257}, "gap_of_these_bands_eV": 3.6}, "ground_state": {"method": "r²SCAN", "program": "dft", "energy_above_hull_meV_per_atom": 0, "magnetic_order": "none"}, "notes_on_the_results": {"notes": ["The bands have a gap of 3.60 eV, against a gap of 3.60 eV without spin–orbit coupling.", "Within 0.3 eV of their top, the valence bands have maxima at the zone-boundary point k = (0, 1, 0) (one valley), at Γ (one valley, 0.05 eV lower), at the zone-boundary point k = (0, 1, 0) (one valley, 0.11 eV lower), at the zone-boundary point k = (0, 1, 0) (one valley, 0.15 eV lower) and further off at other points. Here k is in the reciprocal axes of the conventional cell. Valleys with a barrier of under 15 meV between them count as one.", "The highest power factor is sought among the dopings of 10¹⁷ to 10²¹ per cm³ that give the coefficient the carriers' own sign, and leave the Fermi level within 0.5 eV of the gap. At 300, 600 and 900 K it is still rising at one of those limits."]}, "run_times": {"this_property": ["r²SCAN+SOC single point with band energies, 2 runs (12 atoms, 60 k-points): 33 s (bands at 106 k-points) and 71 s (bands at 52 k-points) on 16 vCPUs.", "BoltzTraP2, band interpolation and Boltzmann transport (12 atoms, 13 bands, 122 irreducible k-points): 6 s on 4 vCPUs (Intel Xeon).", "BoltzTraP2, band interpolation and search for valleys (12 atoms, 13 bands, 122 irreducible k-points): 2 s on 4 vCPUs (Intel Xeon).", "Together these used 28 vCPU-minutes."]}}